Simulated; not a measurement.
{"formula": "MnNiGe", "space_group": "P-62m", "property": "relaxed structure and formation energy", "method": {"name": "r²SCAN", "program": "dft", "known_error": "On magnetic metals in our tests, it missed measured formation enthalpies by 0.08 eV per atom and volumes by 2% on average. Its competing phases and elements may have used any of our builds. Put on one zero, their energies agreed within 0.13 meV per atom in nine of ten, but about one magnetic run in fifty ended in another state."}, "notes": ["A learned potential took the relaxation's first steps, and DFT finished it. No distortion of lower symmetry was looked for, except any that an order of spins or orbitals brings, so the crystal may be unstable against one.", "The hull is built from a list of measured and predicted phases of these elements, in the same method. Most of those were relaxed by a learned potential and then loosely by DFT, which in a few left the potential's cell as it was.", "In our tests the cohesive energies of 22 transition metals missed by 0.4 eV per atom on average, and a compound carries its elements' errors in proportion.", "The states at the Fermi level are averaged over about 0.1 eV.", "A label such as Ge1 counts that element's sites, in the structure's order.", "The formation energy is relative to antiferromagnetic δ-Mn (lower in r²SCAN than its usual form), ferromagnetic fcc Ni and diamond Ge.", "r²SCAN can give a metal moments that are too large, or that the real one lacks, and can choose the wrong order.", "r²SCAN's large moments on Mn made several metals' volumes over 5% too large in our tests."], "caution": "Some of these results are doubtful; see the notes after them.", "structure": {"cell": {"a": 6.125, "c": 3.67}, "sites": [["Mn", "3f", 0.4251, 0, 0], ["Ni", "3g", 0.7527, 0, 0.5], ["Ge", "1a", 0, 0, 0], ["Ge", "2d", "1/3", "2/3", 0.5]], "relaxed_in": "r²SCAN", "before_relaxation": {"source": "a calculated one from the Alexandria database", "space_group": "P-62m", "cell": {"a": 6.175, "c": 3.594}, "sites": [["Mn", "3f", 0.4148, 0, 0], ["Ni", "3g", 0.7482, 0, 0.5], ["Ge", "1a", 0, 0, 0], ["Ge", "2d", "1/3", "2/3", 0.5]]}}, "values": {"formation_energy_eV_per_atom": -0.333, "energy_above_hull_meV_per_atom": 0, "cohesive_energy_eV_per_atom": 4.25, "band_gap_eV": 0.0, "states_at_fermi_level_per_eV_per_atom": 0.49, "unenhanced_sommerfeld_coefficient_mJ_per_K2_per_mol_of_atoms": 1.15, "density_g_per_cm3": 7.78, "volume_Å3_per_atom": 13.25, "magnetic_order": "ferromagnetic", "kind_of_order_is_decided_in_this_method": false, "net_moment_μB_per_formula_unit": 3.54, "dimensions_of_bonding": 3, "is_polar": false, "nearest_neighbours_Å": {"Ni–Ge": 2.35, "Mn–Ge": 2.59}, "neighbours": {"Mn": "5 Ge (4 at 2.59 and 1 at 2.60 Å), 6 Ni (2 at 2.72 and 4 at 2.91 Å) and 4 Mn at 3.16 Å", "Ni": "4 Ge (2 at 2.35 and 2 at 2.38 Å), 2 Ni at 2.62 Å and 6 Mn (2 at 2.72 and 4 at 2.91 Å)", "Ge1": "6 Ni at 2.38 Å and 3 Mn at 2.60 Å", "Ge2": "3 Ni at 2.35 Å and 6 Mn at 2.59 Å"}, "shortest_distances_of_other_pairs_Å": {"Ge–Ge": 3.54}, "lowest_mixture_of_other_formulas": [{"formula": "Mn2Ni3Ge", "space_group": "P6_3/mmc", "share_of_atoms": 0.375, "formation_energy_eV_per_atom": -0.312, "structure_is_from": "our own calculations"}, {"formula": "Mn5Ge3", "space_group": "P6_3/mcm", "share_of_atoms": 0.333, "formation_energy_eV_per_atom": -0.193, "structure_is_from": "the Materials Project"}, {"formula": "NiGe", "space_group": "Pnma", "share_of_atoms": 0.292, "formation_energy_eV_per_atom": -0.263, "structure_is_from": "the Materials Project"}], "energy_above_that_mixture_meV_per_atom": -75}, "notes_on_the_results": {"notes": ["Another structure of this formula, one from the Materials Project in space group Pnma, lies 14 meV per atom above the crystal.", "The relaxed crystal is itself among the listed phases, one from our own calculations.", "The magnetic order is undecided, since the lowest states are too close to rank with confidence."]}, "run_times": {"relaxation_and_ground_state": ["The learned potential PET-OMat, first guess at the structure, which DFT may not use (9 atoms): 10 s on 4 vCPUs (Intel Xeon).", "r²SCAN single point, 7 runs (spin-polarised): from 9 s (9 atoms, 360 k-points, light settings) to 27 s (9 atoms, 1,024 k-points) on 4 vCPUs (AMD EPYC), summing to 1.9 min.", "r²SCAN single point, 9 runs (spin-polarised): from 14 s (18 atoms, 180 k-points, light settings) to 95 s (36 atoms, 256 k-points) on 16 vCPUs, summing to 4.5 min.", "r²SCAN relaxation, 3 runs (spin-polarised): from 11 s (9 atoms, 360 k-points, 6 steps) to 51 s (36 atoms, 108 k-points, 5 steps) on 16 vCPUs (AMD EPYC), summing to 81 s.", "r²SCAN single point with band energies (9 atoms, 1,024 k-points, bands at 180 k-points, spin-polarised): 34 s on 16 vCPUs (AMD EPYC).", "Together these used 1.8 vCPU-hours."]}}